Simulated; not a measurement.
{"formula": "Gd2Ge2O7", "space_group": "C2/m", "property": "lattice thermal conductivity", "of": {"temperature_K": 300}, "method": {"name": "harmonic phonons by finite displacements in r²SCAN", "program": "Our DFT code for the forces and phonopy 4.13 for the interpolation, with our own scripts for the force constants and sums", "known_error": "In our tests of r²SCAN, 11 of 136 crystals with a measured structure had an imaginary mode, and in 7 crystals whose lowest mode was at 20i to 73i cm⁻¹, VASP's lay within 9 cm⁻¹ of it."}, "notes": ["Wavevectors q are in the reciprocal axes of the conventional cell.", "The remaining notes are on the crystal's structure and ground state.", "The gap in r²SCAN is typically 20 to 30% too narrow, by our tests.", "r²SCAN can choose the wrong magnetic order, or give one to a crystal that really has none."], "caution": "Some of these results are doubtful; see the notes after them.", "values": {"conductivity_W_per_m_K": null}, "structure": {"cell": {"a": 7.114, "b": 9.245, "c": 4.968, "beta": 101.85}, "sites": [["Gd", "4g", 0, 0.3043, 0], ["Ge", "4i", 0.2268, 0, 0.4124], ["O", "2c", 0, 0, 0.5], ["O", "4i", 0.3937, 0, 0.7232], ["O", "8j", 0.2405, 0.1559, 0.2171]], "relaxed_in": "r²SCAN", "starting_structure": "a calculated one from the Alexandria database"}, "ground_state": {"method": "r²SCAN", "program": "our DFT code", "energy_above_hull_meV_per_atom": 18, "magnetic_order": "antiferromagnetic"}, "notes_on_the_results": {"notes": ["No conductivity was calculated, since the Boltzmann equation needs every phonon to be real.", "There are imaginary modes at 4 of the 6 wavevectors that were calculated. The lowest calculated mode is 59i cm⁻¹ at q = (0, 0, 1/2). It has 69% of its kinetic energy on O, 20% on Gd and 11% on Ge. O moves furthest. So the crystal would distort at 0 K, unless zero-point motion prevents it. Heat can make such a structure stable, which harmonic phonons can't show.", "The remaining notes are on the crystal's structure and ground state.", "The crystal lies 18 meV per atom above another structure of this formula, one from OQMD in space group P4_12_12.", "Another structure of this formula, a measured one (COD 1528084) in space group P1, lies 11 meV per atom below the crystal."]}, "run_times": {"this_property": ["Our DFT code, r²SCAN single point (11 atoms, 96 k-points, spin-polarised): 36 s on 4 vCPUs (AMD EPYC).", "Our DFT code, r²SCAN single point, 89 runs (spin-polarised): from 13 s (11 atoms, 96 k-points) to 67 s (22 atoms, 48 k-points) on 16 vCPUs (AMD EPYC), summing to 44 min.", "Our DFT code, PBEsol single point, 2 runs (11 atoms, spin-polarised): 13 s (60 k-points) and 45 s (256 k-points) on 4 vCPUs (AMD EPYC).", "Our DFT code, PBEsol relaxation (11 atoms, 60 k-points, spin-polarised, 5 steps): 24 s on 4 vCPUs (AMD EPYC).", "Our DFT code, PBEsol single point with band energies (11 atoms, 256 k-points, bands at 129 k-points, spin-polarised): 22 s on 16 vCPUs (AMD EPYC).", "Our DFT code, PBEsol single point with band energies (11 atoms, 256 k-points, bands at 14 k-points, spin-polarised): 40 s on 4 vCPUs (AMD EPYC).", "Our DFT code, PBEsol DFPT permittivity and Born charges with their ground state (11 atoms, 60 k-points, 240-point k-mesh for the field's response in a reduced basis, 720-point k-mesh for the sum of the electric susceptibility, spin-polarised): 2.8 min on 16 vCPUs (AMD EPYC).", "phonopy, phonon spectrum and thermal properties from given force constants (11 atoms): 10 s on 4 vCPUs (Intel Xeon).", "phonopy, phonon density of states from given force constants (11 atoms): 4 s on 4 vCPUs (Intel Xeon).", "Together these used 13 vCPU-hours."]}}